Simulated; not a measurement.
{"formula": "Cu2MnIn", "space_group": "Fm-3m", "property": "relaxed structure and ground state", "method": {"name": "r²SCAN+D4", "program": "dft", "in_general": "The crystal is relaxed with density functional theory in a plane-wave PAW code, using r²SCAN+D4, with spin. That is r²SCAN, a meta-GGA functional, with the D4 correction for dispersion forces. DFT starts from a learned potential's guess (PET-MAD or PET-OMat) where that lies near the starting structure, and from the starting structure too where the guess goes far. A few collinear magnetic orders are tried wherever a moment survives, and the relaxation keeps the starting symmetry unless such an order lowers it. All this is at 0 K, for perfectly ordered crystals, without zero-point energy, spin–orbit coupling or a Hubbard U. D4 adds an attraction between pairs of atoms, whose strength goes by their elements, their numbers of neighbours and their estimated charges, and a term for triples. For many elements the pairs' strength can change abruptly with the number of neighbours, which put steps of up to 40 meV per atom in the energies of their measured crystals as we scaled the cells. Such steps turned up with Be, Na, Mg, K, Ca, Cr, Mn, Fe, Co, Ni, Rb, Sr, Tc, Ru, Pd, In, Sn, Cs, Ba, Eu, Re, Os, Tl and Pb, though seldom with some of them. Smaller ones, of up to about 7 meV per atom, also turned up with some of the other elements, most often Mo and W.", "caveats": ["In our tests, without D4, r²SCAN made most magnetic metals' net moments too large, a few by over half. A weak moment can be several times too large, and even a large one may not be real."]}, "notes": ["In our tests, without D4, r²SCAN made most magnetic metals' net moments too large, a few by over half. A weak moment can be several times too large, and even a large one may not be real.", "The dispersion term of r²SCAN+D4 can change abruptly with an atom's number of neighbours. As we scaled measured crystals' cells, this put steps of up to 36 meV per atom in the energies of some with Mn, and of up to 8 meV per atom in the energies of some with In. We didn't check this crystal or its elements' references for such a step. One could make its cell and energy wrong."], "values": {"volume_Å3_per_atom": 14.5, "density_g_per_cm3": 8.5, "formation_energy_eV_per_atom": -0.053, "band_gap_eV": 0.0, "magnetic_order": "ferromagnetic", "net_spin_moment_μB_per_formula_unit": 4.01, "largest_atomic_spin_moment_μB": 3.95}, "structure": {"cell": {"a": 6.145}, "sites": [["Cu", "8c", 0.25, 0.25, 0.25], ["Mn", "4a", 0, 0, 0], ["In", "4b", 0.5, 0.5, 0.5]], "relaxed_in": "r²SCAN+D4", "starting_structure": "a measured one from the Crystallography Open Database", "before_relaxation": {"space_group": "Fm-3m", "cell": {"a": 6.187}, "sites": [["Cu", "8c", 0.25, 0.25, 0.25], ["Mn", "4a", 0, 0, 0], ["In", "4b", 0.5, 0.5, 0.5]]}}, "measured": ["Measured at an unlisted temperature: a = 6.187 Å (Physica Status Solidi, Sectio A: Applied Research 3, 959, 1970; COD 1524976). The relaxed volume is 2.0% smaller."], "notes_on_the_results": {"notes": ["Relaxed Cu₂MnIn: space group Fm-3m, 4 atoms in the primitive cell, 14.50 Å³ per atom, 8.50 g/cm³", "Neighbours: Cu has 4 Mn at 2.66 Å, 4 In at 2.66 Å and 6 Cu at 3.07 Å. Mn has 8 Cu at 2.66 Å and 6 In at 3.07 Å. In has 8 Cu at 2.66 Å and 6 Mn at 3.07 Å.", "Formation energy: −0.053 eV per atom, from fcc Cu (space group Fm-3m), antiferromagnetic δ-Mn (space group Im-3m, not its usual form) and fcc In (space group Fm-3m, not its usual form).", "Magnetism: ferromagnetic, with a net moment of 4.01 μB per formula unit (μ₀M = 0.805 T). The moments within atomic spheres, whose radii are about 0.4 of each atom's shortest bond and so grow with it, are Mn 3.95, In −0.04 μB.", "This is the lowest state found from five collinear starts. On the structure relaxed from parallel spins, rougher runs with fewer k-points give the states these energies in meV per Mn, by the share of Mn–Mn pairs that are opposed: parallel, 0; 1/3 at 4.35 Å and 1/3 at 6.14 Å, +69; 2/3 at 4.35 Å and none at 6.14 Å, +81; 2/3 at 4.35 Å and 1/3 at 6.14 Å, +149. With each relaxed and with the full k-points, the best other state lies 60 meV per Mn higher. The list leaves out further states, from +151 up.", "Band gap (r²SCAN+D4): none, so it is a metal. The density of states at the Fermi level, averaged over about 0.1 eV, is 0.33 per eV per atom. Its spin polarisation is 22%, in favour of the minority spin."]}, "run_times": {"this_calculation": ["r²SCAN+D4 single point, 7 runs (spin-polarised): from 5 s (4 atoms, 6×6×6 k-mesh) to 19 s (8 atoms, 768 k-points) on 4 vCPUs (AMD EPYC), summing to 79 s.", "r²SCAN+D4 relaxation (4 atoms, 9×9×9 k-mesh, spin-polarised, 5 steps): 9 s on 4 vCPUs (AMD EPYC).", "r²SCAN+D4 relaxation, 3 runs (spin-polarised): from 7 s (4 atoms, 15×15×15 k-mesh, 4 steps) to 13 s (8 atoms, 768 k-points, 4 steps) on 16 vCPUs, summing to 31 s.", "r²SCAN+D4 single point with band energies (4 atoms, 15×15×15 k-mesh, bands at 132 k-points, spin-polarised): 10 s on 4 vCPUs (AMD EPYC).", "Together these used 15 vCPU-minutes."]}}